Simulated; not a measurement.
{"formula": "BeCdSi2P4", "space_group": "I-4", "property": "surface energy and band edges", "of": {"face": "(1 0 0)", "termination": "2 P, with BeCdSi2 at 1.23 Å beneath it as cut"}, "method": {"name": "r²SCAN on a slab, with HSE06 for the band edges that are marked so", "program": "dft", "known_error": "In our tests on ten faces, ionisation energies were on average 0.4 eV off in HSE06 and 0.8 in r²SCAN, and up to 1.1 and 1.7 too low (MgO), and seven faces' affinities 0.3 and 0.4 eV off on average, and up to 0.9 and 1.2; the surface energy is untested."}, "notes": ["The band edges are the crystal's own, and leave out the face's states in the gap.", "The cut parts a slightly buckled plane of atoms, and a face that ends in the whole plane can have very different values.", "The cut breaks 7.1 Cd–P (2.50 Å), 3.6 Be–P (2.23 Å) and 3.6 Si–P (2.28 Å) bonds per nm², for the two new faces together.", "The slab is bare and stoichiometric. A learned potential (PET-OMat) chose its cut and starting positions, from which r²SCAN relaxed it, with its middle held. A reconstruction may have been missed.", "The remaining notes are on the crystal's structure and ground state.", "The gap in r²SCAN is typically 20 to 30% too narrow, by our tests."], "structure": {"cell": {"a": 5.376, "c": 10.466}, "sites": [["Be", "2a", 0, 0, 0], ["Cd", "2c", 0, 0.5, 0.25], ["Si", "2b", 0, 0, 0.5], ["Si", "2d", 0, 0.5, 0.75], ["P", "8g", 0.2257, 0.2668, 0.8856]], "relaxed_in": "r²SCAN", "starting_structure": "a calculated one from the Open Quantum Materials Database", "slab": {"atoms": 48, "thickness_A": 16.1, "surface_cell": {"a": 5.38, "b": 10.47, "gamma": 90.0}}}, "values": {"surface_energy_J_per_m2": 0.88, "ionisation_energy_eV": 5.59, "electron_affinity_eV": 3.97, "ionisation_energy_hse06_eV": 5.83, "electron_affinity_hse06_eV": 3.77, "gap_at_face_eV": 1.31, "filled_surface_states_above_valence_top_eV": 0.32, "tensile_surface_stress_averaged_over_directions_N_per_m": 1.4, "outer_atoms_move_out_from_slab_middle_A": {"P": -0.12}}, "ground_state": {"method": "r²SCAN", "program": "dft", "energy_above_hull_meV_per_atom": 48, "magnetic_order": "none"}, "notes_on_the_results": {"notes": ["Relaxing forms new P–P bonds of 2.30 Å."]}, "run_times": {"this_property": ["The learned potential PET-OMat, first guess at the structure, which DFT may not use (8 atoms): 11 s on 4 vCPUs (AMD EPYC).", "The learned potential PET-OMat, screening and relaxations of candidate slabs, 4 runs (at most 128 atoms): from 57 s (1 face) to 5.5 min (13 faces) on 16 vCPUs (AMD EPYC), summing to 8.5 min.", "r²SCAN relaxation in a fixed cell, 2 runs (cell with vacuum): 39 s (24 atoms, 9 k-points, 5 steps) and 55 s (32 atoms, 6 k-points, 6 steps) on 4 vCPUs (Intel Xeon).", "r²SCAN single point, 4 runs: from 10 s (8 atoms, 72 k-points) to 46 s (24 atoms, 16 k-points, cell with vacuum) on 4 vCPUs (Intel Xeon), summing to 1.8 min.", "r²SCAN relaxation in a fixed cell, 6 runs (cell with vacuum): from 13 s (48 atoms, 6 k-points, 6 steps) to 2.4 min (64 atoms, 15 k-points, 7 steps) on 16 vCPUs, summing to 5.7 min.", "r²SCAN single point, 24 runs: from 7 s (48 atoms, 6 k-points, cell with vacuum) to 5.2 min (80 atoms, 54 k-points, cell with vacuum) on 16 vCPUs, summing to 19 min.", "r²SCAN single point, 4 runs: from 15 s (8 atoms, 96 k-points) to 41 s (32 atoms, 6 k-points, cell with vacuum) on 4 vCPUs (Intel Xeon), summing to 87 s.", "r²SCAN single point with band energies, 4 runs (cell with vacuum): from 24 s (40 atoms, 16 k-points, bands at 20 k-points) to 2.9 min (64 atoms, 18 k-points, bands at 22 k-points) on 16 vCPUs, summing to 5.9 min.", "r²SCAN single point with band energies, 2 runs (8 atoms, bands at 1 k-point): 6 s (4×4×4 k-mesh) and 7 s (75 k-points) on 4 vCPUs (Intel Xeon).", "HSE06 single point with band energies (8 atoms, 75 k-points, bands at 3 k-points): 10 s on 16 vCPUs (Intel Xeon).", "HSE06 single point, 4 runs (cell with vacuum): from 29 s (24 atoms, 4 k-points) to 2.2 min (48 atoms, 6 k-points) on 16 vCPUs, summing to 4.8 min.", "Together these used 12 vCPU-hours.", "These runs were for 7 cuts of its faces together."]}}